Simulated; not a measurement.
{"material": "amorphous Zr₆₄Al₁₇Sr₁₄La₅ oxynitride with 38% N", "nominal_atomic_percent": {"Al": 6.88, "La": 2.02, "N": 22.62, "O": 36.9, "Sr": 5.67, "Zr": 25.9}, "how_its_cells_were_made": "The learned potential PET-MAD-S 1.6 cooled 6 melts of about 102 atoms (starting temperature 3800 to 4200 K) at 84 to 93 K/ps, with its pressure corrected to DFT's, to 45% of their starting temperature, and then to 300 K in a few ps. VASP, in r²SCAN+rVV10 without spin, then relaxed each glass's atoms and volume at 0 K. Springs kept the hot anions from pairing. So fast a quench leaves more disorder than a real glass has, and the composition may really crystallise or unmix.", "cell": "Number 5 of 6. One cell's values scatter about the glass's.", "atoms_in_the_cell": {"Al": 7, "La": 2, "N": 23, "O": 39, "Sr": 6, "Zr": 27}, "structure": {"method": "A learned potential's quench, last relaxed in r²SCAN+rVV10 by our DFT code.", "cubic_cell_side_angstrom": 11.21, "positions_angstrom": {"Al": [[5.45, 0.09, 7.03], [2.72, 4.01, 6.8], [0.11, 3.7, 4.94], [3.99, 0.68, 4.95], [6.85, 4.87, 3.56], [4.52, 4.99, 1.2], [7.88, 9.62, 6.44]], "La": [[4.51, 2.67, 9.79], [6.12, 3.13, 6.51]], "N": [[4.07, 9.9, 9.71], [10.91, 7.28, 1.9], [4.43, 7.39, 8.79], [0.15, 10.49, 11.04], [1.36, 7.82, 10.6], [6.29, 9.67, 7.31], [1.11, 4.93, 10.2], [10.22, 5.9, 8.83], [1.6, 10.84, 8.78], [3.83, 5.32, 10.59], [4.03, 1.77, 3.02], [2.02, 5.57, 7.52], [3.61, 11.07, 6.77], [9.1, 8.5, 7.26], [11.04, 8.26, 4.9], [7.71, 6.48, 2.97], [9.69, 8.28, 10.52], [8.06, 8.86, 1.74], [5.15, 4.42, 2.97], [2.59, 10.27, 1.3], [5.76, 1.03, 5.47], [0.93, 8.53, 7.52], [2.73, 4.76, 1.89]], "O": [[4.42, 0.88, 0.32], [10.19, 3.23, 9.94], [3.1, 2.69, 7.88], [6.96, 7.62, 10.1], [2.59, 1.74, 5.17], [7.47, 2.9, 10.2], [11.12, 5.47, 4.81], [5.29, 4.42, 8.31], [5.43, 3.58, 0.49], [8.79, 5.49, 11.11], [11.18, 4.8, 1.36], [1.21, 3.57, 3.56], [5.77, 6.36, 0.78], [2.3, 7.73, 2.35], [10.54, 10.02, 2.4], [2.07, 2.0, 10.5], [8.91, 11.08, 6.18], [3.46, 10.43, 4.01], [9.82, 3.91, 7.2], [7.42, 10.34, 10.25], [6.95, 4.94, 5.33], [5.19, 7.5, 4.42], [9.11, 0.91, 0.02], [8.11, 2.31, 7.75], [0.21, 2.08, 1.04], [0.31, 0.3, 6.1], [7.57, 3.24, 2.99], [2.46, 6.36, 4.46], [1.09, 3.43, 6.37], [0.32, 2.04, 8.25], [3.05, 8.23, 6.01], [5.0, 9.04, 2.38], [3.98, 4.19, 5.64], [10.12, 2.38, 4.9], [7.91, 9.13, 4.68], [9.67, 0.41, 8.75], [7.5, 5.74, 8.31], [6.41, 0.54, 2.26], [5.88, 1.04, 8.51]], "Sr": [[3.91, 8.06, 0.48], [7.96, 0.81, 4.08], [4.88, 6.38, 6.42], [9.0, 6.01, 5.91], [9.23, 3.24, 1.1], [0.96, 0.98, 3.33]], "Zr": [[9.94, 1.65, 6.9], [2.51, 6.33, 9.43], [2.72, 11.17, 10.67], [8.76, 7.34, 8.88], [8.61, 4.12, 8.99], [1.31, 6.99, 6.04], [0.24, 9.12, 9.45], [0.91, 9.06, 1.26], [4.42, 11.08, 2.12], [10.74, 9.58, 6.37], [9.09, 10.05, 0.35], [1.95, 1.15, 7.11], [3.0, 9.48, 7.86], [1.15, 5.87, 2.87], [3.46, 8.36, 3.96], [7.75, 6.94, 0.86], [10.86, 6.23, 11.02], [3.36, 3.6, 3.73], [11.08, 1.23, 10.22], [7.82, 1.04, 9.45], [5.58, 5.97, 9.64], [5.82, 2.52, 2.1], [9.79, 8.31, 3.18], [0.33, 4.25, 8.36], [1.5, 3.64, 0.58], [5.93, 9.26, 9.25], [6.68, 8.3, 3.34]]}}, "density": {"method": "The volume that VASP's r²SCAN+rVV10 gave after the learned potential's quench.", "known_error": "It was 4% from the measured density (root mean square) in 45 oxide glasses and dense films.", "g_per_cm3": 5.19}, "thermal_conductivity": {"method": "Calculated by the harmonic theory of Allen and Feldman, in r²SCAN+rVV10 without spin, by our plane-wave PAW DFT code. That relaxed the cell's atoms again at its volume, to 0.003 eV/Å, and found its force constants by perturbation theory, at 500 eV and Γ. They were interpolated to 4×4×4 wavevectors, with the long-ranged forces of the Born charges. A mode's diffusivity sums its couplings to the others by the heat flux, and we gave that sum's delta function a Gaussian's standard deviation of 1.1 meV, which is four spacings of the lower half of the modes. The modes have Bose–Einstein statistics, and the structure is frozen at every temperature. Anharmonicity, the long free paths of sound waves, any electrons' heat and a film's interfaces are left out.", "known_error": "It usually reads low, and it failed its check on films. For about 55 bulk oxide glasses at room temperature, it gave a median 0.8 of the measured value, and 0.65 to 1.1 for eight in ten. About a quarter of those were measured as diffusivities, which we multiplied by our own heat capacities. For 19 oxide and nitride films the median was 0.8 too, but that range was 0.5 to 1.6, and it predicted the changes between one laboratory's films no better than assuming none. In–Zn and In–Ga–Zn oxides read 0.45 to 0.75, and no oxide of Hf or Zr could be checked. Other temperatures are nearly unchecked, and the cold values can be much lower still, as Si₃N₄'s was at 100 K.", "at_300_k_w_per_m_k": 0.888, "along_x_y_and_z_at_300_k_w_per_m_k": [0.882, 0.881, 0.902], "by_temperature_w_per_m_k": {"100 K": 0.44, "150 K": 0.612, "200 K": 0.737, "250 K": 0.825, "300 K": 0.888, "400 K": 0.967, "500 K": 1.01, "600 K": 1.04}}, "dielectric_response": {"method": "Perturbation theory in r²SCAN+rVV10 by our DFT code, on a shifted 2×2×2 mesh, with the ions' part from the harmonic modes at Γ. One soft mode can dominate that part in a cell.", "known_error": "These weren't themselves checked against measurements. In 356 oxide cells both constants were a median 2% above those of a method in VASP, whose static constant erred by about 25% against measured oxides. That one was 1.6 to 1.8 times too high for five of nine films with much La or Zr, and only 0.4 to 0.6 of the four highest measured constants, those of Nb₂O₅, SrTa₂O₆, LaLuO₃ and a bismuth borate.", "electronic_dielectric_constant": 5.24, "static_dielectric_constant": 20.6, "mean_born_charges_e": {"Al": 2.88, "La": 4.33, "N": -3.04, "O": -2.54, "Sr": 2.63, "Zr": 4.61}}, "run_times": ["r²SCAN+rVV10 relaxation, perturbation theory with a field and Allen–Feldman sums in our DFT code (104 atoms): 702 s on 16 vCPUs (AMD EPYC)."]}